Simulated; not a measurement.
{"formula": "CsTlZrF6", "space_group": "P312", "property": "electric field gradients and quadrupole couplings", "method": {"name": "r²SCAN", "program": "dft", "known_error": "In our tests on 74 crystals, 83 quadrupole couplings of various elements lay typically 10% from the measured ones, and within 25% four times in five, though small ones can be far off."}, "notes": ["The gradients are for atoms at rest. Vzz is the tensor's principal value of largest size. A coupling is the size of eQVzz/h, for the isotope's tabulated quadrupole moment Q (Stone, IAEA, INDC(NDS)-0833, 2021).", "Spin–orbit coupling is left out, which can move the gradients at and beside Tl. In our tests it moved some heavy elements' by next to nothing, and Bi's in Bi₂Se₃ by over half.", "We haven't compared a gradient at Tl with measurement, so the known error doesn't cover it.", "The remaining notes are on the crystal's structure and ground state.", "The gap of a halide in r²SCAN is typically 25 to 35% too narrow, by our tests.", "With spin–orbit coupling a gap in r²SCAN is usually too narrow, so it needn't be nearer the real one than the gap without."], "values": {"sites": {"Cs": {"Vzz_1e21_V_per_m2": 2.47, "asymmetry": 0.0, "Vzz_axis": "along c", "isotope": "133Cs", "quadrupole_coupling_size_MHz": 0.205, "highest_NQR_line_MHz": 0.044}, "Tl": {"Vzz_1e21_V_per_m2": 8.87, "asymmetry": 0.0}, "Zr": {"Vzz_1e21_V_per_m2": 3.06, "asymmetry": 0.0, "isotope": "91Zr", "quadrupole_coupling_size_MHz": 13.0, "highest_NQR_line_MHz": 3.91}, "F": {"Vzz_1e21_V_per_m2": 2.01, "asymmetry": 0.62}}}, "structure": {"cell": {"a": 6.649, "c": 5.585}, "sites": [["Cs", "1a", 0, 0, 0], ["Tl", "1d", "1/3", "2/3", 0.5], ["Zr", "1f", "2/3", "1/3", 0.5], ["F", "6l", 0.4162, 0.0797, 0.7022]], "relaxed_in": "r²SCAN", "starting_structure": "a calculated one from the Alexandria database"}, "ground_state": {"method": "r²SCAN", "program": "dft", "energy_above_hull_meV_per_atom": 51, "magnetic_order": "none"}, "run_times": {"this_property": ["r²SCAN single point with electric field gradients (9 atoms, 252 k-points): 25 s on 4 vCPUs (Intel Xeon)."]}}